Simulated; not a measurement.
{"film": "amorphous In–Ga–Zn oxide (In:Ga:Zn = 5:1:6)", "defect": "one added H", "series": "Added H atoms in amorphous In–Ga–Zn oxide (In:Ga:Zn = 5:1:6), from site to site", "method": "Plane-wave PAW DFT in our DFT code, at the one k-point (¼, ¼, ¼) and at the film's own fixed lattice. r²SCAN found the structures, with the middle of a smooth cutoff at 330 eV in the searches and then at 540 eV. HSE06, DD-PBE0 and HISS are single points at those structures, at 510 eV. DD-PBE0 has 1/ε∞ = 0.256 of exact exchange, by the film's calculated ε∞, and HISS is a double range-separated hybrid. An even number of electrons was relaxed without spin, and then tested for a lower magnetic state in r²SCAN, but in the hybrids only at saddles with a narrow gap. \"HSE06, relaxed\" is no single point, but has each structure converged again in HSE06. At each charge DFT relaxed starting structures about the site, and for a full shell that stayed there a learned potential proposed more. The lowest form at the site was taken, which needn't be the lowest in the cell. Where hops were searched, it then settled, step by step, into any lower minimum that it reaches with its electrons kept, either over less than 0.2 eV or, if that minimum is no hop away, by a way no higher than its lowest hop. Values are for the settled form unless they say otherwise. H was searched throughout one sphere, of radius 3.5 Å about an O, so its forms lie at different places. At +1 it's a hydroxyl. At −1 it was searched as H⁻ on metal, and separately as a hydroxyl beside two electrons that metals trap within 4.2 Å of the H, and a level takes the lower of those in each method unless it says otherwise. That second search mostly began by drawing two metals together as the O between them made way. It had no learned potential, hops or settling, so how fast its form arises is unknown, and charge 0 wasn't started from it. A formation energy has the Fermi level at the conduction edge, counts O from ½O₂ and H from ½H₂ at rest, and has Kumagai and Oba's correction for a charge's images. A level (q/q′) is the Fermi level at which those charges tie. Levels are counted from the same method's conduction edge in the perfect cell, with its atoms at rest, so a negative one is in the gap and a positive one in the band. That edge is at Γ, from a 2×2×2 mesh. Electrons that spread over more than a quarter of the atoms are the band's, and give no value. Atoms' shares and charges, lengths and harmonic wavenumbers are r²SCAN's. A free energy adds the ideal gas and three modes for each atom that comes or goes, and no other change in the film's vibrations or edges. To see whether the glass itself had relaxed, each full shell's form was undone, with any missing O put back in the best of up to 25 holes. A form one hop away wasn't, and may include such a gain. It's the end of one of the lowest few hops, and others may end lower. In, Ga and Zn count as bonded to O within 2.65, 2.35 and 2.5 Å, and to H within 2.45, 2.2 and 2.25. A bond to O is broken or made if it passes that by 0.15 Å on both sides. Coordinates are in Å from the O, the vacant site, the H or the middle of two H.", "film's_making": "The film is modelled by 7 cubic, periodic and stoichiometric cells of 162 atoms, with no surface and no hydrogen of their own. A learned potential cooled each from a melt, at 10 K/ps from 1,900 to 700 K, at no pressure. 1 more of this film's cells was dropped for beginning to crystallise. r²SCAN relaxed the cells to zero pressure, though a cube keeps a shear stress of about 1 GPa, and aged them: it put a vacancy (neutral, and +2) or a proton at each O, or a hydride beside each metal atom, relaxed, undid that and relaxed again, and kept any form that was over 0.04 eV lower with no O–O or metal–metal bond. A wider search can still find lower ones. A sputtered or ALD film isn't made so, and its structure may differ.", "known_errors": "At 34 sites r²SCAN's search was repeated with twice the effort and another seed. Of their 60 forms, 49 kept their energy within 0.05 eV. Seven came out lower, by up to 0.4 eV (about 30% of r²SCAN's gap), and four higher, by up to 0.75. Forms in five compositions were relaxed again in cells eight times as large, in r²SCAN at the lower cutoff and with no new search. Some bare vacancies then gave their electrons to the band, and fell by 0.4 to 1.5 eV (30% of r²SCAN's gap or more), so the small cell can hold forms that a film wouldn't. They were all three neutral ones whose filled level lay within 0.3 eV of the conduction edge, three of 13 from there to 0.7, and seven of nine at +1 within 0.6, but none of 13 deeper forms. With electrons kept at the defect, 39 levels moved by 0.05 eV (root mean square; 4% of that gap), and 81 formation energies by 0.06, but 20 others, in which more than five atoms move over 0.5 Å, by 0.18 (15%). At the same structures, 16 r²SCAN levels differed in VASP by 0.04 eV, and 40 formation energies by 0.07 (root mean squares; 3 and 5% of the gap). From each method's conduction edge, 29 levels lay on average 0.57 eV higher in r²SCAN than in the RPA with G₀W₀'s edge, and 0.40 higher in HSE06 (19 and 14% of G₀W₀'s gap). DD-PBE0's and HISS's differed from the RPA's by 2 and 5% of it (root mean squares), though their gaps are 17% wider. Those tests were made before the hydroxyl was searched at −1. With about twice the starts its energy stayed within 0.05 eV at 17 of 24 sites, fell at six, by up to 0.3 eV (about 25% of r²SCAN's gap), and rose at one, by 0.4. A site then also starts from the whole cell's other minima, which lowered about one in eight, by a median of 0.3 eV and up to 1.2. Others may be missed by as much. In cells eight times as large, 20 forms with two electrons trapped beside one H were relaxed again too. Five of the nine whose filled level lay over r²SCAN's conduction edge or within 0.3 eV of it gave them to the band, but none of 11 deeper ones. With their electrons kept, their levels moved by 0.05 eV (root mean square; 3% of r²SCAN's gap). With the hydroxyl, 13 r²SCAN levels differed in VASP by 0.02 eV (2% of the gap), and 11 lay on average 0.57 eV over the RPA's, HSE06's 0.36 over, DD-PBE0's 0.04 under and HISS's 0.06 over (19, 12, 1 and 2% of G₀W₀'s gap). The correction for images puts its whole charge at the H, which by a model of two point charges lowers its level by about 0.02 eV.", "lab_check": "We found no measured thermodynamic level or formation energy of this defect in an amorphous film, so those and their trends with composition are unchecked. r²SCAN and HSE06 make H a shallow donor in crystalline ZnO, In₂O₃ and β-Ga₂O₃, as H or muonium is observed to be, while DD-PBE0 and HISS put its (+1/−1) level 0.3 eV under β-Ga₂O₃'s conduction edge. In dense amorphous InGaZnO₄ each method makes the lowest H⁺ stabler than the lowest H⁻ up to the conduction edge, in all eight cells, and in HSE06 no neutral atom was stable at any of 58 sites, as measured carriers and muons imply. A hydroxyl beside two trapped electrons, which was searched after that check, is stabler than the cell's lowest H⁺ at the edge in one of them in DD-PBE0 and HISS, and in none in r²SCAN or HSE06. With no bar set, H⁻'s filled level there (at the 50 or so sites where it stood out from the valence band) was on average 27% shallower in HSE06 than a measured state that grows with H but may be OH's, and 3 to 6% deeper in HISS and DD-PBE0. Five of hydrogen's harmonic wavenumbers in crystalline ZnO and In₂O₃ were 5.3% from measured ones in r²SCAN (root mean square, with the stretches' anharmonicity taken out), which just misses our bar of 5%. HSE06's gap of amorphous InGaZnO₄ is 21% under measured ones, and DD-PBE0's and HISS's are 8 to 9% over.", "cell": {"atoms": "In30 Ga6 Zn36 O90", "side_Å": 12.73, "film's_density_g/cm³": 6.14}, "site": "cell 7, site 121, an O that was chosen at random, apart from its cell's others", "cell's_gap_eV": {"r²SCAN": 1.12, "HSE06": 2.21, "DD-PBE0": 2.95, "HISS": 3.11, "HSE06, relaxed": 2.25}, "calculated_static_permittivity_in_the_correction": 13.6, "charges": [{"charge": "+1", "starting_structures": "53, of which 11 went to another place or bonding", "hydrogen_is": "a hydroxyl", "hydrogen": [{"nearest_O_Å": 0.983, "next_O_Å": 1.79, "between_those_O_Å": 2.75, "nearest_O's_metals": "In at 2.06 Å (6 O), In at 2.42 Å (5 O)", "Bader_charge_e": 0.61}], "from_the_chosen_site_Å": 2.0, "film's_change": {"furthest_move": "Ga by 1.03 Å", "move_over_0.5_Å": "1 Ga, 1 In and 1 Zn", "bonds_broken": "2 In–O, 1 Ga–O and 2 Zn–O", "bonds_made": "1 In–O and 2 Ga–O"}, "atoms_within_3.5_Å_xyz": "H 0.00 0.00 0.00; O 0.28 0.51 -0.79; O -0.34 -1.35 1.13; Ga 0.74 -2.32 -0.04; In -1.05 1.92 -1.48; Zn 0.47 2.53 1.30; O 2.20 1.66 0.93; O -0.40 1.31 2.58; O 0.82 -2.23 -1.87; In 1.01 -0.47 -2.88; O 2.58 -1.68 0.44; In 0.14 -0.62 3.10; In -2.36 -2.21 0.82; Zn 3.05 -0.07 1.38; In 2.53 2.11 -1.11", "H's_wavenumbers_cm⁻¹": [3341, 1075, 757], "formation_energy_eV": {"r²SCAN": -1.11, "HSE06": -0.97, "DD-PBE0": -0.65, "HISS": -0.62, "HSE06, relaxed": -0.95}, "of_which_the_images'_correction_in_r²SCAN_eV": 0.06, "to_add_for_a_free_energy_eV": {"for its H, against 0.05 bar of H₂": {"100 °C": 0.44}}}, {"charge": "0", "searched_without": "any start from the hydroxyl beside trapped electrons, which with one electron may be a form too, and the lowest", "starting_structures": "2, of which 1 trapped their charge elsewhere in the film and 1 gave electrons to the conduction band", "no_form": "r²SCAN found none here, and the hybrids weren't tried."}, {"charge": "−1", "searched_as": "H⁻ on metal", "starting_structures": "45, of which 3 went to another place or bonding and 3 gave electrons to the conduction band", "hydrogen_is": "H on metal", "hydrogen": [{"nearest_O_Å": 2.661, "its_metals": "Zn at 1.60 Å (3 O), Zn at 1.72 Å (4 O)", "Bader_charge_e": -0.42}], "from_the_chosen_site_Å": 3.21, "film's_change": {"furthest_move": "Zn by 1.33 Å", "move_over_0.5_Å": "1 Zn and 1 O", "bonds_broken": "2 Zn–O", "bonds_made": "1 In–O and 2 Zn–O"}, "atoms_within_3.5_Å_xyz": "H 0.00 0.00 0.00; Zn -0.58 0.30 1.46; Zn 1.22 0.99 -0.71; O -1.88 -1.40 1.26; O 0.73 -0.38 -2.57; O 2.79 0.03 -0.05; O 0.94 2.68 0.28; In -1.16 -1.35 -2.53; O -1.57 1.96 1.84; O -1.46 2.39 -1.48; O -0.54 -2.84 -1.33; O 1.18 -2.45 1.78; In -0.70 -3.20 0.76; O -0.17 -0.15 3.36; Zn 2.75 -1.82 0.82", "H's_wavenumbers_cm⁻¹": [1697, 1054, 441], "formation_energy_eV": {"r²SCAN": 0.97, "HSE06": 0.83, "DD-PBE0": 0.49, "HISS": 0.41, "HSE06, relaxed": 0.79}, "of_which_the_images'_correction_in_r²SCAN_eV": 0.09, "to_add_for_a_free_energy_eV": {"for its H, against 0.05 bar of H₂": {"100 °C": 0.31}}}, {"charge": "−1", "searched_as": "a hydroxyl beside two trapped electrons", "starting_structures": "97, of which 43 gave electrons to the conduction band, 11 trapped their charge elsewhere in the film and 9 went to another place or bonding", "hydrogen_is": "a hydroxyl", "hydrogen": [{"nearest_O_Å": 0.979, "next_O_Å": 1.81, "between_those_O_Å": 2.75, "nearest_O's_metals": "Zn at 1.94 Å (4 O), In at 2.13 Å (3 O)", "Bader_charge_e": 0.61}], "trapped_electrons": {"of_the_highest_filled_level": "In with 4 O has 19% (and gains 0.57 e), In with 3 O has 18% (and gains 0.46 e)", "closest_of_those_metals": "In–In at 2.73 Å, against 3.23 in the perfect film"}, "from_the_chosen_site_Å": 3.3, "film's_change": {"furthest_move": "O by 2.10 Å", "move_over_0.5_Å": "1 O and 1 Zn", "bonds_broken": "3 In–O and 1 Zn–O"}, "atoms_within_3.5_Å_xyz": "H 0.00 0.00 0.00; O 0.48 0.33 -0.79; O -1.08 -1.03 1.03; Zn 2.11 1.36 -0.77; In -0.03 -0.70 -2.58; Ga -2.66 -0.83 0.05; Zn 1.12 1.62 2.00; In 0.07 -2.78 0.54; O 0.16 -2.52 -1.62; O -2.90 0.96 -0.21; O -0.78 2.43 1.87; Zn -0.77 -0.97 2.96; O 1.57 2.77 0.47; O 1.98 -2.04 1.63; Zn -2.49 1.70 1.52; O 0.73 0.29 3.33; O -2.54 -1.69 -1.58; O -0.73 2.96 -1.60", "H's_wavenumbers_cm⁻¹": [3409, 1021, 609], "trapped_electrons'_Kohn–Sham_level_eV": {"r²SCAN": -0.29, "HSE06": -0.9, "DD-PBE0": -1.6, "HISS": -1.46, "HSE06, relaxed": -1.08}, "formation_energy_eV": {"r²SCAN": 0.68, "HSE06": 0.35, "DD-PBE0": 0.03, "HISS": -0.04, "HSE06, relaxed": 0.31}, "of_which_the_images'_correction_in_r²SCAN_eV": 0.09, "relaxed_at_+1,_in_r²SCAN_at_the_lower_cutoff": {"over_the_form_given_at_+1_eV": 0.34, "film's_furthest_atom_from_its_first_place_Å": 0.77}}], "level_(+1/−1)_from_the_conduction_edge_eV": {"r²SCAN": 0.89, "HSE06": 0.66, "DD-PBE0": 0.34, "HISS": 0.29, "HSE06, relaxed": 0.63}, "that_level_with_each_form_at_−1_eV": {"searched as H⁻ on metal": {"r²SCAN": 1.04, "HSE06": 0.9, "DD-PBE0": 0.57, "HISS": 0.52, "HSE06, relaxed": 0.87}, "searched as a hydroxyl beside two trapped electrons": {"r²SCAN": 0.89, "HSE06": 0.66, "DD-PBE0": 0.34, "HISS": 0.29, "HSE06, relaxed": 0.63}}, "stable_charge_at_the_conduction_edge,_before_any_hop": {"r²SCAN": "+1", "HSE06": "+1", "DD-PBE0": "+1", "HISS": "+1", "HSE06, relaxed": "+1"}, "those_methods_agree_on_it": true, "notes": ["In the first form at −1, the film doesn't go back once the defect is undone, but in r²SCAN stays 0.13 eV over where it began.", "In the second form at −1, in r²SCAN, the highest filled level lies over the conduction edge or within 0.3 eV of it, so in a larger cell the band may take its electrons."], "note_on_the_runs": "A run of rough relaxations has up to four, with the time of all and the steps of the longest.", "run_times": ["rough r²SCAN relaxations of a search, in our DFT code, 32 runs (162 to 163 atoms): 50 to 562 s each on 8 vCPUs (AMD EPYC, Intel Xeon).", "relaxations with a learned potential, and not DFT, 2 runs (163 atoms): 5 to 7 s each on one shared H100.", "r²SCAN relaxation and single point, in our DFT code, 5 runs (162 to 163 atoms): 186 to 247 s each on 8 vCPUs (AMD EPYC, Intel Xeon).", "single points in HSE06, DD-PBE0, HISS, with the search for lower states, in our DFT code, 3 runs (162 to 163 atoms): 40 to 67 s each on one H200.", "HSE06 relaxation and single point, in our DFT code, 3 runs (162 to 163 atoms): 20 to 34 s each on one H200.", "r²SCAN force constants by finite differences, in our DFT code, 3 runs (163 atoms): 255 to 694 s each on 8 vCPUs (AMD EPYC, Intel Xeon).", "the molecule H₂ in each method, in our DFT code (2 atoms): 73 s on one H200.", "rough r²SCAN relaxations of a search, in our DFT code, 27 runs (162 to 163 atoms): 100 to 2,270 s each on 4 vCPUs (AMD EPYC, Intel Xeon).", "single points in HSE06, DD-PBE0, HISS, with the search for lower states, in our DFT code (163 atoms): 681 s on 16 vCPUs (AMD EPYC).", "HSE06 relaxation and single point, in our DFT code (163 atoms): 823 s on 16 vCPUs (AMD EPYC).", "r²SCAN relaxation and single point, in our DFT code (162 atoms): 15 s on one H200.", "single points in r²SCAN, HSE06, DD-PBE0, HISS, with the search for lower states, in our DFT code (162 atoms): 116 s on one H200.", "single points in HSE06, with the search for lower states, in our DFT code (162 atoms): 35 s on one H200."]}